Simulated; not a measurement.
{"series": "Wet etching by H₂SO₅, as an oxidant, with 3 further water molecules: Si–GeH₃, with H or GeH₃ on the centre", "what_changes": "the number of GeH₃ groups on the centre", "about": "These values are gathered from the members' own records, and the series may have further members that aren't given here. A pair of members is compared in the methods that have both. The methods disagree on it if two put it in opposite orders, each by more than any stated margin, and it's otherwise too close to tell if one is within that margin. Signs are counted likewise. A percentage is null where the mean size is within the margin. Agreement between methods doesn't show that they're right.", "quantities": [{"quantity": "the free-energy barrier at 25 °C, in kJ/mol, as the largest rise from the separate reactants, their complex or an intermediate", "methods_and_checks": ["Each cluster is a free molecule, whose name gives the bond that breaks after a dash, or as atoms 1 and 2 of its SMILES, and one step's rate isn't a film's etch rate. The functionals' values are def2-TZVPD single points by PySCF 2.15.1, in SMD water unless another continuum is named, on B3LYP-D4's structures, which a learned potential proposed, and with B3LYP-D4's vibrations. Any CCSD(T) is Psi4 1.11's DLPNO, with MP2's correction to the basis limit and ωB97M-V's solvation. The separate reactants are the cluster alone, and the etchant with its waters, each at 1 mol/L but for water, which is pure. Every method's barrier is along the path whose top is the lowest found by ωB97M-V, though it may start from a minimum beside that path, and every method's highest free energy is on that same path, which needn't be the lowest by the other methods. These calculations missed their check against measurements. ωB97M-V's barriers are 13 kJ/mol (17%) off on average for molecules in water, and order 49 of 53 clearly different pairs rightly, but its differences are about as far off as the measured ones are large. Against films' etch rates it's 27 kJ/mol (30%) off for Si, Ge and their compounds, and 44 (54%) too low for metals' oxides. It orders only 24 of 35 clear pairs of films rightly, and wrongly makes nitride faster than silica in dilute HF, and Ge slower than Si in H₂O₂.", "In our oxidations by peroxides, ωB97M-V is on average 14 kJ/mol (about 12% of the barrier) above CCSD(T) at 100 highest saddles whose O–O is over 1.7 Å, by up to 49, but on average level with it at 292 shorter ones. So a barrier with a long O–O is probably too high, and its choice between two mechanisms with unlike O–O lengths is unreliable.", "The products' complex is the lowest oxidised form that was found, which may lie further steps beyond the last saddle.", "The etchant's parts start together, and the cost of bringing them together from a dilute bath is left out."], "members": [{"member": "SiH₃–GeH₃", "note": "Oxidation in one step. Its zero leaves out the coming together of HSO₅⁻ and H₃O⁺ from a dilute bath, whose free energy is +20 kJ/mol by ωB97M-V at 1 mol/L, from three waters round each. Its record lists a doubt.", "ωB97M-V": 133.7, "PBE0-D3(BJ)": 117.3, "r²SCAN-D4": 90.5, "LC-ωPBE-D3(BJ)": 147.8, "ωB97M-V in C-PCM": 153.5}, {"member": "SiH₂(GeH₃)–GeH₃", "note": "Oxidation in one step. Its zero leaves out the coming together of HSO₅⁻ and H₃O⁺ from a dilute bath, whose free energy is +20 kJ/mol by ωB97M-V at 1 mol/L, from three waters round each.", "ωB97M-V": 136.8, "PBE0-D3(BJ)": 114.3, "r²SCAN-D4": 82.9, "LC-ωPBE-D3(BJ)": 154.2, "ωB97M-V in C-PCM": 149.3}, {"member": "SiH(GeH₃)₂–GeH₃", "note": "Oxidation in one step. Its zero leaves out the coming together of HSO₅⁻ and H₃O⁺ from a dilute bath, whose free energy is +20 kJ/mol by ωB97M-V at 1 mol/L, from three waters round each. Its record lists a doubt.", "ωB97M-V": 142.8, "PBE0-D3(BJ)": 127.4, "LC-ωPBE-D3(BJ)": 159.2, "ωB97M-V in C-PCM": 163.6}, {"member": "Si(GeH₃)₃–GeH₃", "note": "Oxidation in one step. Its zero leaves out the coming together of HSO₅⁻ and H₃O⁺ from a dilute bath, whose free energy is +20 kJ/mol by ωB97M-V at 1 mol/L, from three waters round each.", "ωB97M-V": 140.2, "PBE0-D3(BJ)": 118.9, "r²SCAN-D4": 85.8, "LC-ωPBE-D3(BJ)": 160.4, "ωB97M-V in C-PCM": 152.6}]}, {"quantity": "the path's highest free energy above the separate reactants at 25 °C, in kJ/mol", "methods_and_checks": ["Each cluster is a free molecule, whose name gives the bond that breaks after a dash, or as atoms 1 and 2 of its SMILES, and one step's rate isn't a film's etch rate. The functionals' values are def2-TZVPD single points by PySCF 2.15.1, in SMD water unless another continuum is named, on B3LYP-D4's structures, which a learned potential proposed, and with B3LYP-D4's vibrations. Any CCSD(T) is Psi4 1.11's DLPNO, with MP2's correction to the basis limit and ωB97M-V's solvation. The separate reactants are the cluster alone, and the etchant with its waters, each at 1 mol/L but for water, which is pure. Every method's barrier is along the path whose top is the lowest found by ωB97M-V, though it may start from a minimum beside that path, and every method's highest free energy is on that same path, which needn't be the lowest by the other methods. These calculations missed their check against measurements. ωB97M-V's barriers are 13 kJ/mol (17%) off on average for molecules in water, and order 49 of 53 clearly different pairs rightly, but its differences are about as far off as the measured ones are large. Against films' etch rates it's 27 kJ/mol (30%) off for Si, Ge and their compounds, and 44 (54%) too low for metals' oxides. It orders only 24 of 35 clear pairs of films rightly, and wrongly makes nitride faster than silica in dilute HF, and Ge slower than Si in H₂O₂.", "In our oxidations by peroxides, ωB97M-V is on average 14 kJ/mol (about 12% of the barrier) above CCSD(T) at 100 highest saddles whose O–O is over 1.7 Å, by up to 49, but on average level with it at 292 shorter ones. So a barrier with a long O–O is probably too high, and its choice between two mechanisms with unlike O–O lengths is unreliable.", "The products' complex is the lowest oxidised form that was found, which may lie further steps beyond the last saddle.", "The etchant's parts start together, and the cost of bringing them together from a dilute bath is left out."], "members": [{"member": "SiH₃–GeH₃", "ωB97M-V": 133.7, "PBE0-D3(BJ)": 117.3, "r²SCAN-D4": 90.5, "LC-ωPBE-D3(BJ)": 147.8, "ωB97M-V in C-PCM": 153.5}, {"member": "SiH₂(GeH₃)–GeH₃", "ωB97M-V": 136.8, "PBE0-D3(BJ)": 114.3, "r²SCAN-D4": 82.9, "LC-ωPBE-D3(BJ)": 154.2, "ωB97M-V in C-PCM": 149.3}, {"member": "SiH(GeH₃)₂–GeH₃", "ωB97M-V": 142.8, "PBE0-D3(BJ)": 127.4, "LC-ωPBE-D3(BJ)": 159.2, "ωB97M-V in C-PCM": 163.6}, {"member": "Si(GeH₃)₃–GeH₃", "ωB97M-V": 140.2, "PBE0-D3(BJ)": 118.9, "r²SCAN-D4": 85.8, "LC-ωPBE-D3(BJ)": 160.4, "ωB97M-V in C-PCM": 152.6}]}, {"quantity": "the free energy of the whole reaction with the neutral reagent, between separate molecules with no explicit water at 25 °C, in kJ/mol", "methods_and_checks": ["Each cluster is a free molecule, whose name gives the bond that breaks after a dash, or as atoms 1 and 2 of its SMILES, and one step's rate isn't a film's etch rate. The functionals' values are def2-TZVPD single points by PySCF 2.15.1, in SMD water unless another continuum is named, on B3LYP-D4's structures, which a learned potential proposed, and with B3LYP-D4's vibrations. Any CCSD(T) is Psi4 1.11's DLPNO, with MP2's correction to the basis limit and ωB97M-V's solvation. The separate reactants are the cluster alone, and the etchant with its waters, each at 1 mol/L but for water, which is pure.", "Against eight measured equilibria, ωB97M-V's net reactions are 28 kJ/mol (109%) too favourable for the four in which HF replaces a borate's OH, and 6 (47%) off on average for the rest."], "members": [{"member": "SiH₃–GeH₃", "ωB97M-V": -449.5, "PBE0-D3(BJ)": -427.8, "r²SCAN-D4": -431.1, "LC-ωPBE-D3(BJ)": -446.1, "CCSD(T)": -453.9, "ωB97M-V in C-PCM": -445.6}, {"member": "SiH₂(GeH₃)–GeH₃", "ωB97M-V": -440.4, "PBE0-D3(BJ)": -418.7, "r²SCAN-D4": -422.1, "LC-ωPBE-D3(BJ)": -437.5, "CCSD(T)": -444.3, "ωB97M-V in C-PCM": -436.6}, {"member": "SiH(GeH₃)₂–GeH₃", "ωB97M-V": -430.3, "PBE0-D3(BJ)": -408.7, "r²SCAN-D4": -412.4, "LC-ωPBE-D3(BJ)": -427.5, "CCSD(T)": -434.3, "ωB97M-V in C-PCM": -426.7}, {"member": "Si(GeH₃)₃–GeH₃", "ωB97M-V": -421.4, "PBE0-D3(BJ)": -399.6, "r²SCAN-D4": -403.7, "LC-ωPBE-D3(BJ)": -417.8, "CCSD(T)": -425.0, "ωB97M-V in C-PCM": -418.0}], "agreement": {"margin": 4.0, "all methods": {"on_each_member's_sign": {"agree": 4, "disagree": 0}, "on_each_pair's_order": {"agree": 6, "disagree": 0}}, "PBE0-D3(BJ) against ωB97M-V": {"on_each_member's_sign": {"agree": 4, "disagree": 0}, "on_each_pair's_order": {"agree": 6, "disagree": 0}, "mean_difference": 21.7, "mean_absolute_difference_as_percent_of_the_mean_size": 5.0, "mean_absolute_difference_in_changes_between_members_as_percent_of_their_mean_size": 0.6}, "r²SCAN-D4 against ωB97M-V": {"on_each_member's_sign": {"agree": 4, "disagree": 0}, "on_each_pair's_order": {"agree": 6, "disagree": 0}, "mean_difference": 18.1, "mean_absolute_difference_as_percent_of_the_mean_size": 4.2, "mean_absolute_difference_in_changes_between_members_as_percent_of_their_mean_size": 2.6}, "LC-ωPBE-D3(BJ) against ωB97M-V": {"on_each_member's_sign": {"agree": 4, "disagree": 0}, "on_each_pair's_order": {"agree": 6, "disagree": 0}, "mean_difference": 3.17, "mean_absolute_difference_as_percent_of_the_mean_size": 0.7, "mean_absolute_difference_in_changes_between_members_as_percent_of_their_mean_size": 3.1}, "CCSD(T) against ωB97M-V": {"on_each_member's_sign": {"agree": 4, "disagree": 0}, "on_each_pair's_order": {"agree": 6, "disagree": 0}, "mean_difference": -3.98, "mean_absolute_difference_as_percent_of_the_mean_size": 0.9, "mean_absolute_difference_in_changes_between_members_as_percent_of_their_mean_size": 2.6}, "ωB97M-V in C-PCM against ωB97M-V": {"on_each_member's_sign": {"agree": 4, "disagree": 0}, "on_each_pair's_order": {"agree": 6, "disagree": 0}, "mean_difference": 3.67, "mean_absolute_difference_as_percent_of_the_mean_size": 0.8, "mean_absolute_difference_in_changes_between_members_as_percent_of_their_mean_size": 1.8}}}]}